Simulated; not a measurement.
{"reaction": "SeMe(nPr) → SeMe + nPr", "what": "Loss of nPr from methyl(propyl)selenium as a radical, in the gas", "ligands": {"Me": "methyl", "nPr": "propyl"}, "about": "Each species is calculated as one uncharged molecule in vacuum, in its lowest form found, whatever its form in a real solid, liquid or vapour. Molecules are chosen to fill series, and some have never been made.", "series": ["Loss of nPr from MMe(nPr) as a radical, in the gas", "Loss of X from SeMeX as a radical, in the gas", "Loss of nPr from Se(nPr)Z as a radical, in the gas"], "method": {"program": "The DFT code, in Gaussian basis sets, with all electrons and scalar relativity (X2C).", "structures": "Shapes, conformers and spins were searched with the learned potential OrbMol-v2. The lowest few of each spin were then relaxed in PBE0-D3(BJ), which also gave the harmonic vibrations. That used x2c-TZVPPall on C and H, and the energies' basis on other atoms.", "energies": "Single points on those structures, each with a search for lower electronic states, in x2c-TZVPPall (quadruple zeta from K on) with added diffuse functions, and with no counterpoise correction. Open shells are unrestricted, and so is a singlet where that lowers it. Each species has the spin that is lowest in ωB97M-V, which is the main method. ωB97M(2) is a double hybrid.", "CCSD(T)": "On restricted Hartree–Fock orbitals, in x2c-TZVPPall, plus MP2's change on going to x2c-QZVPPall with added diffuse functions. Hf to Hg instead have cc-pwCVTZ-PP and cc-pwCVQZ-PP, with core potentials. The valence is correlated, with any shells just under it, and the rest is frozen. It isn't extrapolated to a complete basis.", "thermal_terms": "An ideal gas at 1 bar, of rigid rotors with PBE0-D3(BJ)'s unscaled harmonic vibrations. The entropy of modes under about 100 cm⁻¹ is damped by Grimme's formula. Only one conformer counts, so entropies and free energies of floppy molecules are rough. All the methods share these terms, and the spin–orbit shift.", "charges_and_bond_orders": "Intrinsic charges and spin populations come from the DFT code's own form of intrinsic atomic orbitals, and bond orders are Wiberg–Mayer indices in similar orbitals.", "spin_orbit_coupling": "Only degenerate radicals' first-order lowering is counted, from their PBE0 orbitals, or for a free atom from the DFT code's built-in PBE atom."}, "check_against_measurements": "On 36 measured main-group bond enthalpies (nearly all to H, halogens or alkyls, and none of them to Ga or In), ωB97M-V is off by a mean of 10 kJ/mol (3.1%), and passes the marks that were set beforehand. Its changes between like molecules are 18% off, and 40 of the 40 clear ones have the right sign. The other methods' mean errors are PBE0-D3(BJ) 4.7% on 39, r²SCAN-D4 5.4% on 39, ωB97M(2) 3.3%, CCSD(T) 3.3% on 38. Cases that the two ωB97M functionals were probably fitted to don't count for those.", "check_of_the_search": "Of 139 random reactions that were searched again, with 2.5 times the effort and other random starts, 0 of 263 species and 2 of 32 saddles came out over 4 kJ/mol lower. The largest fall in a barrier was 41 kJ/mol (13%). The reaction enthalpies moved by a mean of 0.1 kJ/mol (0.04%). That leaves out 1 whose repeat hadn't ended.", "products_less_reactants": {"enthalpy_at_298_K_kJ_per_mol": {"ωB97M-V": 252.8, "PBE0-D3(BJ)": 251.8, "r²SCAN-D4": 236.1, "ωB97M(2)": 264.2, "CCSD(T)": 260.0}, "agreement": "The 5 values agree on its sign. They span 28 kJ/mol, or 11% of ωB97M-V's.", "its_parts_kJ_per_mol": {"ωB97M-V electronic energy": 281.0, "spin–orbit shift": -10.4, "PBE0-D3(BJ) zero-point energy": -21.8, "heating to 298 K": 3.9}, "PBE0-D3(BJ)_entropy_at_298_K_J_per_mol_K": 174, "ωB97M-V_Gibbs_energy_at_1_bar_kJ_per_mol": {"298 K": 201, "500 K": 165, "700 K": 128}, "D3(BJ)_dispersion's_part_of_PBE0's_value_kJ_per_mol": 11.7}, "the_broken_bond_in_PBE0-D3(BJ)": {"ligand": "nPr", "distances_Å": {"Se–C": 1.953}, "bond_order": 0.99, "relaxed_force_constant_N_per_m": 246, "ligand's_intrinsic_charge_e": -0.05, "ligand's_Bader_charge_e": -0.06, "electronic_energy_to_part_the_unrelaxed_fragments_kJ_per_mol": 309, "their_relaxation_afterwards_kJ_per_mol": {"the rest": 0, "the ligand": -29}}, "ceilings_on_the_rate": {"method": "A rough ceiling, as no path was searched: the equilibrium constant, times the rate at which the two products would rejoin if every collision of hard spheres 5 Å across did so, and at most kT/h. A barrier to rejoining, a change of spin or the need to line up makes the real rate lower, perhaps by powers of ten. It's the forward rate alone, in the high-pressure limit, so a small molecule at a reactor's pressure can be far slower, and a surface far faster. The rates aren't checked against measurements, and an error of 10 kJ/mol changes one 8-fold at 300 °C. The methods share their entropies, whose error can be tenfold too, and isn't in the spread.", "200 °C": {"log10_of_the_rate_per_s": {"ωB97M-V": -8.9, "PBE0-D3(BJ)": -8.7, "r²SCAN-D4": -7.0, "ωB97M(2)": -10.1, "CCSD(T)": -9.7}, "spread_across_methods_in_powers_of_ten": 3.1, "in_ωB97M-V": {"set_by": "the products' parting", "ΔH_kJ_per_mol": 253, "log10_of_the_prefactor_of_exp(−ΔH/RT)_per_s": 19.1}}, "300 °C": {"log10_of_the_rate_per_s": {"ωB97M-V": -4.0, "PBE0-D3(BJ)": -3.9, "r²SCAN-D4": -2.5, "ωB97M(2)": -5.0, "CCSD(T)": -4.6}, "spread_across_methods_in_powers_of_ten": 2.6, "in_ωB97M-V": {"set_by": "the products' parting", "ΔH_kJ_per_mol": 253, "log10_of_the_prefactor_of_exp(−ΔH/RT)_per_s": 19.1}}, "400 °C": {"log10_of_the_rate_per_s": {"ωB97M-V": -0.6, "PBE0-D3(BJ)": -0.5, "r²SCAN-D4": 0.7, "ωB97M(2)": -1.4, "CCSD(T)": -1.1}, "spread_across_methods_in_powers_of_ten": 2.2, "in_ωB97M-V": {"set_by": "the products' parting", "ΔH_kJ_per_mol": 253, "log10_of_the_prefactor_of_exp(−ΔH/RT)_per_s": 19.0}}}, "species": [{"species": "SeMe(nPr)", "name": "methyl(propyl)selenium", "formula": "C4H10Se", "spin": "singlet", "starts_relaxed": {"by the learned potential": 32, "by DFT, until clearly higher": 3}, "in_PBE0-D3(BJ)": {"bonds_to_the_centre": [{"ligand": "Me", "count": 1, "distances_Å": {"Se–C": 1.941}, "bond_order": 1.02, "relaxed_force_constant_N_per_m": 265, "ligand's_intrinsic_charge_e": -0.08}, {"ligand": "nPr", "count": 1, "distances_Å": {"Se–C": 1.953}, "bond_order": 0.99, "relaxed_force_constant_N_per_m": 246, "ligand's_intrinsic_charge_e": -0.05}], "angles_degrees": {"C–Se–C": [97]}, "centre's_charge_e": {"intrinsic": 0.13, "Bader": 0.16}, "dipole_moment_D": 1.57, "highest_filled_level_eV": -5.98, "orbital_gap_eV": 5.75, "zero_point_energy_kJ_per_mol": 345.8, "entropy_at_298_K_J_per_mol_K": 367, "strongest_harmonic_infrared_bands_[cm⁻¹,km/mol]": [[3030, 27], [3045, 23], [3063, 25], [3074, 27], [3119, 43]], "atoms_Å": "Se 0.000 0.000 0.000; C 1.683 -0.871 0.420; H 2.342 -0.203 0.970; H 1.500 -1.780 0.990; H 2.147 -1.129 -0.531; C -0.085 2.669 2.160; C 0.103 1.248 2.658; C -0.636 0.210 1.834; H -1.140 2.954 2.184; H 0.263 2.768 1.130; H 0.467 3.381 2.776; H 1.168 1.001 2.691; H -0.254 1.171 3.692; H -0.591 -0.777 2.298; H -1.690 0.476 1.726"}}, {"species": "SeMe", "name": "methylselenium", "formula": "CH3Se", "spin": "doublet", "⟨S²⟩_in_ωB97M-V": 0.753, "starts_relaxed": {"by the learned potential": 16, "by DFT, until clearly higher": 3}, "in_PBE0-D3(BJ)": {"bonds_to_the_centre": [{"ligand": "Me", "count": 1, "distances_Å": {"Se–C": 1.932}, "bond_order": 1.06, "relaxed_force_constant_N_per_m": 264, "ligand's_intrinsic_charge_e": -0.04}], "centre's_charge_e": {"intrinsic": 0.04, "Bader": 0.06}, "centre's_intrinsic_spin_population": 0.99, "dipole_moment_D": 1.49, "highest_filled_level_eV": -6.3, "orbital_gap_eV": 2.54, "zero_point_energy_kJ_per_mol": 92.3, "entropy_at_298_K_J_per_mol_K": 254, "strongest_harmonic_infrared_bands_[cm⁻¹,km/mol]": [[520, 29], [1366, 6], [1459, 12], [3056, 5], [3144, 7]], "atoms_Å": "Se 0.000 0.000 0.000; C -0.362 -0.458 -1.841; H -1.317 -0.046 -2.160; H 0.434 0.002 -2.432; H -0.327 -1.535 -1.984"}}, {"species": "nPr", "name": "propyl radical", "formula": "C3H7", "smiles": "[CH2]CC", "spin": "doublet", "⟨S²⟩_in_ωB97M-V": 0.753}], "run_times": ["search over shapes, conformers and spins, with the learned potential OrbMol-v2, 3 runs (5 to 15 atoms): 17 to 101 s each on 4 vCPUs (AMD EPYC, Intel Xeon).", "PBE0-D3(BJ) relaxations and vibrations, in the DFT code, 3 runs (5 to 15 atoms): 15 to 234 s each on 4 vCPUs (AMD EPYC).", "single points in four functionals, with PBE0's charges and bond orders, in the DFT code, 3 runs (5 to 15 atoms): 34 to 77 s each on 4 vCPUs (AMD EPYC).", "CCSD(T) in a triple-zeta basis, and MP2 in a quadruple-zeta one, in the DFT code (15 atoms): 77 s on 16 vCPUs (AMD EPYC).", "CCSD(T) in a triple-zeta basis, and MP2 in a quadruple-zeta one, in the DFT code (5 atoms): 53 s on 4 vCPUs (AMD EPYC).", "CCSD(T) in a triple-zeta basis, and MP2 in a quadruple-zeta one, in the DFT code (10 atoms): 22 s on 8 vCPUs (AMD EPYC).", "PBE0-D3(BJ) single points of the two unrelaxed fragments, in the DFT code (5 atoms): 10 s on 4 vCPUs (AMD EPYC)."]}